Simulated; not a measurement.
{"material": "amorphous ZrSiO₄", "defect": "Hf in place of Zr", "method": "These results are calculated by density functional theory, in the hybrid HSE06 unless a key names another functional. The film is modelled by 6 periodic cells, with no surface, which were chosen from 8 for a low energy, a wide gap and few dangling bonds. First the learned potential PET-MAD-S 1.6 quenched them from the melt at about 70 K/ps, with springs to keep hot anions from pairing. r²SCAN then aged each by keeping whichever of over 100 local disturbances lowered it, and r²SCAN+rVV10 relaxed it to zero stress. Plain r²SCAN then relaxed its atoms once more. Each site is a random Zr atom of a cell. The film only relaxes about the defect, and isn't melted or annealed with it, so an impurity that was there during growth may be bonded otherwise. Our plane-wave PAW DFT code relaxed each charge at fixed volume and spin, first in r²SCAN (500 eV) from distorted starts and from the neighbouring charges' structures, and then in HSE06 (450 eV) from the best of those, at Γ. Spin–orbit coupling and zero-point motion are left out. Charged cells have Kumagai and Oba's correction, and vertical levels that of Gake et al., both in our own code, with the film's dielectric constants from perturbation theory in r²SCAN, at Γ in one to three of its cells.", "known_error": "In our tests, mostly on vacancies, H and main-group guests in oxides and nitrides, a site's thermodynamic level in HSE06 moved by 0.05 eV in VASP at the same structures (root mean square), by 0.2 in a cell four times as large, and by 0.2 with 60% more starts, which moved a mean of six sites by 0.1. Most hardly moved, and a few by 1 eV or more. Those starts moved HSE06's vertical levels by 0.4 eV, and formation energies in both HSE06 and r²SCAN by 0.2, apart from two sites in Si₃N₄. Where we compared them, HSE06's gaps of such cells lay from about 1.5 eV under measured ones (SiO₂ and AlN) to about 1 over (Nb₂O₅), so whether a level near an edge is in a real film's gap isn't settled.", "check_against_measurements": "In HSE06, eleven vertical levels in amorphous oxides were 0.9 eV from measured absorption, photoemission and detrapping energies (root mean square), which misses our bar of 0.6, though an absorption also has the attraction that these leave out. The error in a change was 1.2 eV, against 2.1 for predicting none. HSE06's thermodynamic levels in two silicate glasses failed against redox potentials in melts: under 80% of pairs were in order, and changes were worse than predicting none. A melt compensates each charge and these cells don't, and the errors follow the defect's charge, by about 1 eV for each unit.", "definitions": "A level is the Fermi level at which two relaxed charges are equal in energy, whatever barrier lies between them. A vertical level keeps the atoms of its first charge, and has no attraction between electron and hole. Each method's edges are its own highest filled and lowest empty levels of the same cell with nothing added. They can be tail states, and they and the film's own traps can lie on the miscoordinated atoms that a fast quench leaves. U is the level at which a charge gains an electron less that at which it loses one. It is given only at sites where every carrier is on or beside the defect, and the spin on the Hf changes in both steps with no bond between anions made or broken, so its mean needn't be the difference of the mean levels. A carrier counts as spread if under about half of it lies in a sphere of 15 atoms' volume. So small a cell can't hold a shallow, hydrogen-like state. A state with no unpaired electron is spin-restricted. Each method has its own state of each charge, which is the lowest that it found, except that one with a spread carrier has to be 0.7 eV lower to count, and one with a carrier trapped elsewhere 0.5 eV. Charges that weren't tried can be lower, as the film itself can trap further carriers. A bond is any contact within 0.45 Å of the covalent radii's sum that no third atom bridges at over 80°. Formation energies have the Fermi level at the method's own valence edge, and exchange atoms with hcp Hf and ω-Zr. They leave out what the glass itself gained, where undoing the defect shows a gain. If the Hf held all the change, its formal valence would be the charge plus 4.", "charges_tried": ["+1", "0", "−1"], "sites": 6, "levels": [{"charges": "+1/0", "above_valence_edge_in_hse06_ev": {"mean": 0.67, "standard_deviation": 0.24, "sites": 6}, "below_conduction_edge_in_hse06_ev": {"mean": 4.9, "standard_deviation": 0.26, "sites": 6}, "above_valence_edge_by_site_in_hse06_ev": [0.66, 0.9, 0.44, 0.49, 1.01, 0.49], "above_valence_edge_where_all_carriers_are_on_or_beside_the_defect_in_hse06_ev": {"mean": 0.6, "standard_deviation": 0.19, "sites": 5}, "above_valence_edge_in_r2scan_ev": {"mean": 0.03, "standard_deviation": 0.19, "sites": 6}, "notes_on_hse06": ["At 5 of the 6 sites the spin changes on the atoms beside the Hf, and hardly on the Hf itself.", "At 1 of the 6 sites a carrier lies mainly on the film's atoms beyond the defect's first neighbours at charge +1, in a trap that the film has anyway or that the defect made."]}, {"charges": "0/−1", "above_valence_edge_in_hse06_ev": {"mean": 5.07, "standard_deviation": 0.13, "sites": 6}, "below_conduction_edge_in_hse06_ev": {"mean": 0.5, "standard_deviation": 0.08, "sites": 6}, "above_valence_edge_by_site_in_hse06_ev": [5.21, 5.06, 5.15, 4.85, 5.0, 5.12], "above_valence_edge_in_r2scan_ev": {"mean": 4.2, "standard_deviation": 0.16, "sites": 6}, "notes_on_hse06": ["At all 6 sites a carrier lies mainly on the film's atoms beyond the defect's first neighbours at charge −1, in a trap that the film has anyway or that the defect made."]}], "vertical_levels": [{"from_charge": "+1", "to_charge": "0", "above_valence_edge_in_hse06_ev": {"mean": 2.43, "standard_deviation": 0.25, "sites": 5}, "below_conduction_edge_in_hse06_ev": {"mean": 3.13, "standard_deviation": 0.25, "sites": 5}, "above_valence_edge_by_site_in_hse06_ev": [2.62, 2.75, 2.23, 2.16, null, 2.38], "notes_on_hse06": ["At 1 of the 6 sites there is no value, as a carrier lay away from the defect, the orbital nearest the gap wasn't the defect's, the changed state wasn't found on it, or a calculation failed. The mean leaves such sites out."]}, {"from_charge": "0", "to_charge": "+1", "above_valence_edge_in_hse06_ev": {"mean": -0.4, "sites": 1}, "below_conduction_edge_in_hse06_ev": {"mean": 5.89, "sites": 1}, "above_valence_edge_by_site_in_hse06_ev": [null, -0.4, null, null, null, null], "notes_on_hse06": ["At 5 of the 6 sites there is no value, as a carrier lay away from the defect, the orbital nearest the gap wasn't the defect's, the changed state wasn't found on it, or a calculation failed. The mean leaves such sites out.", "At 1 of the 6 sites it lies within the valence band."]}], "states_in_hse06": [{"charge": "+1", "sites_by_where_its_carriers_lie": {"on or beside the defect": 5, "some trapped elsewhere in the film": 1}, "sites_where_it_is_the_lowest_of_the_charges_tried_somewhere_in_the_gap": 6, "sites_by_unpaired_electrons": {"1": 6}, "sites_by_element_with_most_spin": {"O": 6}, "the_guests_spin_and_bonds_are_of": "the 5 of these sites with no carrier elsewhere", "spin_on_the_added_Hf_where_the_state_has_unpaired_electrons": {"mean": -0.01, "standard_deviation": 0.01, "sites": 5}, "bonds_of_the_added_Hf": {"O": {"mean_number": 6.4, "mean_length_angstrom": 2.14}}, "formation_energy_in_r2scan_ev": {"mean": -0.18, "standard_deviation": 0.2, "sites": 6}}, {"charge": "0", "sites_where_it_is_the_lowest_of_the_charges_tried_somewhere_in_the_gap": 6, "sites_by_unpaired_electrons": {"0": 6}, "bonds_of_the_added_Hf": {"O": {"mean_number": 6.0, "mean_length_angstrom": 2.11}}, "formation_energy_in_r2scan_ev": {"mean": -0.14, "standard_deviation": 0.04, "sites": 6}}, {"charge": "−1", "sites_by_where_its_carriers_lie": {"some trapped elsewhere in the film": 6}, "sites_where_it_is_the_lowest_of_the_charges_tried_somewhere_in_the_gap": 6, "sites_by_unpaired_electrons": {"1": 6}, "sites_by_element_with_most_spin": {"Zr": 6}, "spin_on_the_added_Hf_where_the_state_has_unpaired_electrons": {"mean": 0.0, "standard_deviation": 0.0, "sites": 6}, "bonds_of_the_added_Hf": {"O": {"mean_number": 6.2, "mean_length_angstrom": 2.13}}, "formation_energy_in_r2scan_ev": {"mean": 4.05, "standard_deviation": 0.14, "sites": 6}}], "film": {"cells": 6, "atoms_in_a_cell": {"O": 72, "Si": 18, "Zr": 18}, "atoms_of_all_its_cells_by_number_of_bonds_in_r2scan": {"O": {"2": 202, "3": 216, "4": 14}, "Si": {"4": 105, "5": 3}, "Zr": {"5": 14, "6": 57, "7": 35, "8": 2}}, "density_in_r2scan_rvv10_g_per_cm3": 3.78, "static_dielectric_constant_in_r2scan": 10.42, "electronic_dielectric_constant_in_r2scan": 3.32, "gap_in_hse06_ev": 5.57, "gap_in_r2scan_ev": 4.33, "cells_found_to_trap_one_hole_stably_with_nothing_added_in_hse06": "6 of 6", "level_of_that_hole_above_valence_edge_in_hse06_ev": {"mean": 0.85, "standard_deviation": 0.1, "sites": 6}, "cells_found_to_trap_one_electron_stably_with_nothing_added_in_hse06": "6 of 6", "level_of_that_electron_above_valence_edge_in_hse06_ev": {"mean": 5.01, "standard_deviation": 0.16, "sites": 6}}, "run_times": ["a batch of r²SCAN relaxations in our DFT code, 59 runs (108 atoms): 12 to 540 s each on 16 vCPUs (AMD EPYC, Intel Xeon).", "a batch of HSE06 relaxations in our DFT code, 33 runs (108 atoms): 35 to 1,014 s each on 16 vCPUs (AMD EPYC, Intel Xeon).", "a batch of HSE06 single points in our DFT code, 5 runs (108 atoms): 34 to 130 s each on 16 vCPUs (AMD EPYC)."]}